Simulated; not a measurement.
{"formula": "VNiRuGe", "space_group": "I-4m2", "property": "Mössbauer parameters", "of": {"nucleus": "99Ru"}, "method": {"name": "r²SCAN", "program": "dft", "known_error": "In our tests its isomer shifts missed 11 measured ones by 0.06 mm/s on average, of a range of 1.9."}, "notes": ["The parameters are for atoms at rest. Velocities are for the γ ray of 89.4 keV. The coupling is eQVzz, for the excited level's tabulated quadrupole moment Q of +231 mb (Stone, IAEA, INDC(NDS)-0833, 2021).", "The hyperfine field rests on the calculated magnetic order, leaves out its orbital and dipolar parts, which can be as large, and isn't given as a value. In our tests on two oxides, with parallel spins, it was 0.9 and 2.9 times the measured one.", "The isomer shift is against Ru metal, from the density at the nucleus by a straight line that is fitted to the measured shifts of 11 sites. Four of those are complex ions, which we calculated in salts of our own choice. We haven't compared this nucleus's calculated couplings with measured ones.", "The gradients are those of the magnetic state, whose order, uneven filling of the orbitals or slight distortion can give a site a gradient or an asymmetry that the structure's symmetry forbids.", "The remaining notes are on the crystal's structure and ground state.", "r²SCAN can give a metal moments that are too large, or that the real one lacks, and can choose the wrong order."], "values": {"sites": {"Ru": {"isomer_shift_mm_per_s": -0.27, "quadrupole_coupling_mm_per_s": -0.02, "Vzz_1e21_V_per_m2": -0.32, "asymmetry": 0, "Vzz_axis": "along c", "contact_hyperfine_field_T": null}}}, "structure": {"cell": {"a": 3.803, "c": 7.029}, "sites": [["V", "2a", 0, 0, 0], ["Ni", "2c", 0, 0.5, 0.25], ["Ru", "2d", 0, 0.5, 0.75], ["Ge", "2b", 0, 0, 0.5]], "relaxed_in": "r²SCAN", "starting_structure": "a calculated one from the Alexandria database"}, "ground_state": {"method": "r²SCAN", "program": "dft", "energy_above_hull_meV_per_atom": 61, "magnetic_order": "ferromagnetic"}, "notes_on_the_results": {"notes": ["At Ru the calculation gives a contact hyperfine field of −5.0 T, counted as positive along the crystal's net spin moment.", "By Löwdin's projections, Ru's d orbitals hold 7.51 electrons, and dxy + dx²−y² − (dxz + dyz)/2 − dz² is +0.03, with z along the axis of Vzz. These counts move charge from anions to cations, so they compare only between sites with like neighbours, and to about 0.03 electron. A positive imbalance makes Vzz more positive, but uneven p orbitals, which aren't counted, often outweigh it."]}, "run_times": {"this_property": ["r²SCAN single point with electric field gradients, 2 runs (4 atoms, spin-polarised): 51 s (7,776 k-points) and 2.2 min (21,296 k-points) on 16 vCPUs (AMD EPYC).", "r²SCAN single point (4 atoms, 4,800 k-points, spin-polarised): 1.9 min on 4 vCPUs (AMD EPYC).", "Together these used 57 vCPU-minutes."]}}